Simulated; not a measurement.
{"material": "amorphous Ba₀.₇Al₀.₃O₁.₁₅ on GaN", "family": "amorphous insulators on GaN and silicon carbide", "design": {"channel": "GaN", "host": "Ba", "guest": "Al", "share": 0.3, "nitrogen": 0}, "what": "one cell of amorphous Ba₀.₇Al₀.₃O₁.₁₅", "formula": "Al14Ba32O53", "method": "Quenched from the melt with the learned potential PET-MAD, which also gave the vibrations, and relaxed with its cell in r²SCAN (our DFT code). The gap with vibrations is from one snapshot, so its difference from the gap at rest is noisy. A gap is at Γ. It passes over one filled level for every 20 anions, and up to as many empty ones that are spread over fewer than ten atoms. Our DFT code is version 0.2.0, and VASP is version 6.6.1, in our patched build r10. PET-MAD gives forces in two ways, as the gradient of its energy and by a quicker direct prediction, which needn't agree with it. This cell was quenched with the gradient, and the glasses in the method's own check against measurements with the direct forces. The optical permittivity is from r²SCAN in VASP.", "check_against_measurements": {"summary": "Barriers for holes were compared with 18 photoemission values from three groups, mostly of simple oxides on GaN. A change of insulator within one group's values was 0.63 eV off, against 1.03 eV for predicting no change, but among the metal oxides alone it was hardly better than predicting no change. Barriers for electrons failed the same check (1.6 eV off, no better than no change), and oxynitrides, the interface's own dipole and the other properties are unchecked.", "properties": {"barrier for holes": {"bar": "missed, with an error in a change of 0.63 eV, where 0.5 was allowed and predicting no change gives 1.03", "least_change_taken_as_resolved": "0.65 eV"}}, "failed": {"barrier for electrons": "an error in a change of 1.63 eV, against a bar of 0.50 and 1.60 for predicting no change"}}, "known_limit": "Against 12 measured cases on GaN and SiC, ten of this method's conduction edges were within about 0.8 eV, as often high as low. MgO's was about 3 eV too low, and that of an oxide of Al and Ti 1.5 eV too high. So a change in the barrier for electrons between insulators was no better than predicting none.", "caveats": ["By our own rule, a cell is partly crystallised if its cations' strongest Bragg peak is over half a perfect crystal's. Glassy ones have 0.15 to 0.4 of it, and some lie between.", "The hybrid's gaps of these glasses can miss those of real films by about 2 eV either way. Silica's is 9.9 eV against a measured 8.9 (Afanas'ev and Stesmans, 2000), and MgO's barriers on GaN are 2.3 eV for holes and 0.1 for electrons, against a measured 1.2 and 2.8 (Supardan and colleagues, 2019)."], "quench_ps": 14.1, "partly_crystallised": false, "density_g_cm3": 4.704, "optical_permittivity_zz": 3.237, "gap_ev": {"r2scan": 2.902, "hse06": 3.813, "dielectric_dependent_pbe0": 5.023, "dielectric_dependent_pbe0_with_vibrations": 4.91}, "cations": {"Al": {"anions_around": 4.0, "median_bond_angstrom": 1.769}, "Ba": {"anions_around": 5.188, "median_bond_angstrom": 2.686}}, "largest_force_left_ev_angstrom": 0.053, "structure_from_learned_potential": {"lattice_angstrom": [[12.569, 0.0, 0.0], [0.0, 12.569, 0.0], [0.0, 0.0, 12.569]], "sites_fractional": [["O", 0.1531, 0.9113, 0.322], ["Ba", 0.6503, 0.8049, 0.8762], ["O", 0.2915, 0.4298, 0.1537], ["O", 0.0589, 0.6529, 0.1381], ["Ba", 0.0713, 0.5376, 0.4556], ["Ba", 0.7683, 0.0069, 0.6531], ["O", 0.8036, 0.4853, 0.1685], ["Ba", 0.5343, 0.6086, 0.3868], ["O", 0.0513, 0.395, 0.5945], ["O", 0.5234, 0.3261, 0.4322], ["Al", 0.5623, 0.3252, 0.2983], ["O", 0.2051, 0.5719, 0.614], ["Ba", 0.0058, 0.8352, 0.4494], ["O", 0.7643, 0.6701, 0.7599], ["O", 0.3643, 0.7999, 0.2372], ["Al", 0.8038, 0.5865, 0.4782], ["Al", 0.698, 0.039, 0.9814], ["Ba", 0.1923, 0.8665, 0.1186], ["O", 0.3744, 0.5516, 0.8268], ["Ba", 0.7953, 0.2396, 0.1223], ["O", 0.0531, 0.5232, 0.9606], ["O", 0.1162, 0.3309, 0.856], ["Ba", 0.5306, 0.2262, 0.7923], ["Al", 0.0269, 0.658, 0.9999], ["O", 0.4004, 0.6929, 0.5615], ["O", 0.5734, 0.459, 0.2469], ["Ba", 0.7283, 0.3271, 0.5161], ["O", 0.3917, 0.2698, 0.9419], ["O", 0.9243, 0.3391, 0.9862], ["Ba", 0.2509, 0.7182, 0.7547], ["Ba", 0.6986, 0.8436, 0.4173], ["O", 0.7286, 0.5048, 0.3939], ["Al", 0.4722, 0.3546, 0.5601], ["O", 0.3939, 0.6264, 0.0439], ["O", 0.6748, 0.1781, 0.967], ["O", 0.6985, 0.6627, 0.5361], ["Ba", 0.7776, 0.5372, 0.9223], ["O", 0.8697, 0.2781, 0.6483], ["O", 0.9026, 0.1177, 0.2705], ["Ba", 0.3083, 0.8467, 0.4223], ["Ba", 0.0123, 0.443, 0.1604], ["Al", 0.4454, 0.6371, 0.9145], ["Al", 0.7404, 0.7442, 0.6452], ["O", 0.6413, 0.7334, 0.2706], ["O", 0.8626, 0.5001, 0.5721], ["O", 0.3955, 0.4681, 0.5532], ["Ba", 0.5384, 0.5806, 0.6937], ["O", 0.0913, 0.3695, 0.333], ["Ba", 0.5151, 0.7907, 0.1233], ["Ba", 0.845, 0.6988, 0.202], ["O", 0.1918, 0.1781, 0.543], ["O", 0.0941, 0.7453, 0.913], ["Ba", 0.2258, 0.3739, 0.6778], ["Ba", 0.2936, 0.3594, 0.3322], ["O", 0.3681, 0.0211, 0.5242], ["O", 0.7268, 0.0579, 0.4369], ["O", 0.8974, 0.6587, 0.4045], ["Ba", 0.8785, 0.1953, 0.8379], ["Al", 0.0076, 0.4079, 0.8951], ["O", 0.2941, 0.0822, 0.7281], ["O", 0.2499, 0.057, 0.0936], ["O", 0.5807, 0.5933, 0.9228], ["Al", 0.3118, 0.1298, 0.5964], ["O", 0.7652, 0.9905, 0.8665], ["O", 0.3984, 0.2432, 0.5981], ["Ba", 0.4443, 0.1195, 0.0755], ["O", 0.9285, 0.4531, 0.7877], ["Al", 0.3171, 0.5839, 0.5318], ["Ba", 0.9467, 0.9118, 0.9386], ["O", 0.7962, 0.0273, 0.0865], ["Ba", 0.0185, 0.2374, 0.475], ["O", 0.584, 0.9639, 0.0111], ["O", 0.578, 0.3758, 0.6474], ["Ba", 0.2568, 0.4456, 0.9547], ["Ba", 0.13, 0.0878, 0.2527], ["O", 0.582, 0.0817, 0.6565], ["Ba", 0.5341, 0.1123, 0.465], ["O", 0.0072, 0.9651, 0.1269], ["Ba", 0.0959, 0.0091, 0.6521], ["O", 0.7033, 0.3109, 0.293], ["O", 0.4798, 0.2482, 0.2243], ["O", 0.8506, 0.9212, 0.3006], ["O", 0.8883, 0.6908, 0.9911], ["O", 0.4467, 0.7633, 0.8501], ["Ba", 0.4562, 0.9302, 0.6982], ["Al", 0.928, 0.4061, 0.6563], ["Ba", 0.2027, 0.1454, 0.905], ["Al", 0.716, 0.452, 0.2675], ["O", 0.2813, 0.5754, 0.396], ["Al", 0.8883, 0.9995, 0.1868], ["Ba", 0.9745, 0.6822, 0.7254], ["O", 0.9461, 0.0356, 0.4864], ["O", 0.6384, 0.8371, 0.6664], ["O", 0.113, 0.8128, 0.6282], ["Ba", 0.4828, 0.426, 0.0667], ["Al", 0.8534, 0.0435, 0.3832], ["O", 0.0227, 0.0613, 0.8291], ["Ba", 0.2603, 0.6231, 0.1986], ["O", 0.8539, 0.8143, 0.6061]]}, "structure_after_r2scan": {"lattice_angstrom": [[12.612, 0.128, 0.164], [0.128, 12.79, 0.435], [0.164, 0.435, 12.317]], "sites_fractional": [["O", 0.1555, 0.9122, 0.3205], ["Ba", 0.6601, 0.7988, 0.8786], ["O", 0.3053, 0.4226, 0.1593], ["O", 0.0614, 0.6497, 0.1329], ["Ba", 0.065, 0.5363, 0.4554], ["Ba", 0.7779, 0.0096, 0.6495], ["O", 0.8001, 0.5134, 0.1668], ["Ba", 0.5104, 0.6267, 0.3666], ["O", 0.0487, 0.3871, 0.5984], ["O", 0.5173, 0.3282, 0.4283], ["Al", 0.5733, 0.3361, 0.2971], ["O", 0.1948, 0.5664, 0.6239], ["Ba", 0.0043, 0.832, 0.4479], ["O", 0.7685, 0.6675, 0.7647], ["O", 0.3722, 0.7705, 0.2643], ["Al", 0.7991, 0.5923, 0.4779], ["Al", 0.6956, 0.037, 0.9739], ["Ba", 0.1921, 0.8668, 0.1329], ["O", 0.3762, 0.5577, 0.8403], ["Ba", 0.7644, 0.2323, 0.1284], ["O", 0.0421, 0.5186, 0.9601], ["O", 0.1096, 0.3238, 0.8729], ["Ba", 0.5338, 0.2219, 0.7934], ["Al", 0.0262, 0.6535, 0.9948], ["O", 0.3939, 0.6759, 0.5534], ["O", 0.5739, 0.4697, 0.2429], ["Ba", 0.7252, 0.3369, 0.5213], ["O", 0.3791, 0.2667, 0.9342], ["O", 0.9103, 0.3389, 0.9997], ["Ba", 0.2553, 0.7156, 0.7482], ["Ba", 0.6911, 0.8487, 0.4088], ["O", 0.7181, 0.5227, 0.3964], ["Al", 0.4669, 0.351, 0.5604], ["O", 0.4052, 0.6351, 0.0537], ["O", 0.6773, 0.1754, 0.9514], ["O", 0.7047, 0.6748, 0.5403], ["Ba", 0.7796, 0.5352, 0.9382], ["O", 0.8655, 0.2779, 0.6546], ["O", 0.9006, 0.1176, 0.2527], ["Ba", 0.304, 0.8501, 0.4441], ["Ba", 0.9936, 0.4417, 0.1671], ["Al", 0.4496, 0.6418, 0.9176], ["Al", 0.7485, 0.7487, 0.6473], ["O", 0.6403, 0.7498, 0.2574], ["O", 0.8586, 0.4964, 0.5694], ["O", 0.3822, 0.457, 0.5649], ["Ba", 0.5384, 0.5742, 0.6917], ["O", 0.0851, 0.3736, 0.338], ["Ba", 0.5022, 0.8033, 0.1182], ["Ba", 0.8449, 0.7117, 0.1981], ["O", 0.1984, 0.1737, 0.5232], ["O", 0.0914, 0.7348, 0.8936], ["Ba", 0.2195, 0.3627, 0.685], ["Ba", 0.2861, 0.3545, 0.3515], ["O", 0.381, 0.0222, 0.5281], ["O", 0.7312, 0.0533, 0.4311], ["O", 0.8973, 0.661, 0.4017], ["Ba", 0.8798, 0.1929, 0.8487], ["Al", 1.0, 0.4026, 0.9045], ["O", 0.2849, 0.0766, 0.7263], ["O", 0.2566, 0.0529, 0.1028], ["O", 0.5819, 0.5881, 0.9195], ["Al", 0.3136, 0.1273, 0.5917], ["O", 0.7671, 0.9828, 0.8646], ["O", 0.3952, 0.2386, 0.5983], ["Ba", 0.4447, 0.1293, 0.0768], ["O", 0.9251, 0.4467, 0.7902], ["Al", 0.3071, 0.5725, 0.5355], ["Ba", 0.949, 0.9042, 0.9311], ["O", 0.7906, 0.0246, 0.082], ["Ba", 0.0141, 0.2382, 0.4806], ["O", 0.5743, 0.9742, 0.0008], ["O", 0.5708, 0.3736, 0.6463], ["Ba", 0.2553, 0.4327, 0.959], ["Ba", 0.1237, 0.0903, 0.2553], ["O", 0.5936, 0.0915, 0.6556], ["Ba", 0.543, 0.1181, 0.4622], ["O", 0.0101, 0.9662, 0.1156], ["Ba", 0.1021, 0.005, 0.6437], ["O", 0.7153, 0.3326, 0.3042], ["O", 0.531, 0.2501, 0.208], ["O", 0.8576, 0.9233, 0.2991], ["O", 0.8893, 0.6933, 0.9859], ["O", 0.453, 0.7683, 0.8504], ["Ba", 0.467, 0.9426, 0.7152], ["Al", 0.9236, 0.4021, 0.6592], ["Ba", 0.1972, 0.1343, 0.9067], ["Al", 0.714, 0.4724, 0.27], ["O", 0.2703, 0.556, 0.4003], ["Al", 0.8905, 0.0014, 0.176], ["Ba", 0.9764, 0.6643, 0.7321], ["O", 0.9541, 0.0386, 0.4739], ["O", 0.6486, 0.8445, 0.6669], ["O", 0.1472, 0.822, 0.5996], ["Ba", 0.4883, 0.4345, 0.0636], ["Al", 0.8578, 0.043, 0.3748], ["O", 0.0246, 0.0583, 0.8219], ["Ba", 0.2601, 0.6127, 0.1973], ["O", 0.8675, 0.8136, 0.6137]]}, "run_times": ["r²SCAN and HSE06 on the channel's crystal in our DFT code (4 atoms): 11 s on 16 vCPUs (Intel Xeon).", "melt and quench of the insulator on the channel with PET-MAD, 10 runs (278 atoms): 665 to 1,303 s each on 16 vCPUs (AMD EPYC, Intel Xeon).", "r²SCAN relaxation of the stack in our DFT code, 10 runs (368 atoms): 548 to 1,265 s each on 16 vCPUs (AMD EPYC, Intel Xeon).", "melt, quench and vibrations of the glass with PET-MAD, on its energy's gradient, 6 runs (99 atoms): 2,522 to 2,604 s each on 4 vCPUs (AMD EPYC).", "r²SCAN relaxation of the glass in our DFT code, 6 runs (99 atoms): 141 to 354 s each on 16 vCPUs (AMD EPYC, Intel Xeon).", "levels of the glass in our DFT code, once with HSE06 and twice with dielectric-dependent PBE0, 6 runs (99 atoms): 276 to 429 s each on 16 vCPUs (AMD EPYC, Intel Xeon)."]}